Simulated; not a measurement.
{"material": "amorphous Ga₆₆In₁₇W₁₇ oxide", "family": "amorphous oxide semiconductors", "design": {"base": "Ga", "second": "W", "second_percent": 17, "third": "In", "third_percent": 17, "fourth": null, "fourth_percent": 0}, "nominal_atomic_percent": {"Ga": 23.96, "In": 6.17, "O": 63.7, "W": 6.17}, "method": "One cell of this glass, which learned potentials quenched from the melt and DFT then relaxed. One cell's values scatter about the glass's. Springs kept the hot anions from pairing. So fast a quench leaves more disorder than a real glass has, and the composition may really crystallise or unmix. VASP then calculated the cells in r²SCAN+rVV10 at one k-point, without spin. A cell counts as relaxed if no force is over 0.15 eV/Å. A learned potential proposes how the ions follow a strain or a field, and directions in which it slides are pinned. That can leave one cell's modulus a fifth too high. The moduli are Voigt's averages, an upper bound. Neighbours are counted within 1.32 times the cation's usual distance to its three nearest anions, and their means are over the cations. The mean bond length averages each kind of bond's median. The formation energy is from the elements' crystals and molecules, whose runs had their own cutoff and k-meshes, with no correction. The electrons' responses are plain r²SCAN's. The spectrum is of independent electrons on a finer mesh, with the empty bands raised by HSE06's shift. Tauc's line is fitted where α is 30,000 to 200,000 per cm, and no gap is given where it ends well below the cells' lowest transitions. The index is at 633 nm, from ε∞ in a finite field, with that spectrum's dispersion.", "check_against_measurements": {"summary": "Against measurements on dense films and bulk glasses of oxides and oxynitrides, this method's mean error, and its root-mean-square error in a change, were: density 1% low and 5% (45 cases); Young's modulus 18% low and 21% (29 cases); index 1% high and 3% (34 cases); dielectric constant κ 3% low and 37% (76 cases); Tauc gap 13% low and 23% (31 cases, and 1 with no value). Over amorphous materials of all sorts, they were 1% high and 2% for 50 bond lengths, and 1% high and 13% for 53 coordination numbers. No formation energy or thermal conductivity was compared.", "properties": {"density": {"bar": "met", "least_change_taken_as_resolved": "12%"}, "Young's modulus": {"bar": "missed, with an error in a change of 21% (23% among films), against a bar of 11% and 64% for predicting no change", "least_change_taken_as_resolved": "26%"}, "refractive index": {"bar": "missed, with an error in a change of 4.1% among films, against a bar of 3.5% and 19% for predicting no change", "least_change_taken_as_resolved": "7%"}, "dielectric constant κ": {"bar": "missed, with an error in a change of 37% (45% among films), against a bar of 15% and 90% for predicting no change", "least_change_taken_as_resolved": "57%"}, "mean bond length": {"bar": "missed, with an error in a change of 2.7% among films, against a bar of 2% and 22% for predicting no change", "least_change_taken_as_resolved": "4%"}, "mean coordination number": {"bar": "missed, with an error in a change of 13% (15% among films), against a bar of 10% and 69% for predicting no change", "least_change_taken_as_resolved": "17%"}}}, "atoms_in_the_cell": {"Ga": 24, "In": 6, "O": 63, "W": 6}, "density_g_per_cm3": 5.831, "youngs_modulus_gpa": 89.137, "mean_coordination": 4.806, "mean_bond_length_angstrom": 1.929, "formation_energy_ev_per_atom": -2.018, "static_dielectric_constant": 11.454, "refractive_index": 1.932, "tauc_gap_ev": 3.839, "bulk_modulus_gpa": 83.484, "shear_modulus_gpa": 33.712, "electronic_dielectric_constant": 3.594, "hse06_gap_between_levels_at_gamma_ev": 3.746, "failures": [], "structure_from_the_learned_potential": {"cubic_cell_side_angstrom": 10.9, "positions_angstrom": {"Ga": [[8.51, 8.466, 3.425], [7.879, 5.493, 0.593], [2.319, 4.738, 6.352], [5.001, 6.795, 2.718], [5.047, 2.619, 9.818], [10.104, 5.362, 2.865], [4.906, 1.345, 3.307], [10.795, 1.898, 8.817], [3.861, 0.768, 6.404], [7.407, 5.542, 3.96], [2.989, 8.903, 1.095], [3.062, 7.705, 7.723], [5.586, 4.049, 1.65], [4.993, 6.662, 5.803], [2.644, 10.742, 9.132], [6.74, 10.812, 5.1], [0.195, 4.778, 10.849], [3.265, 6.145, 10.632], [2.177, 3.402, 9.492], [0.369, 10.131, 1.833], [10.812, 2.213, 2.484], [0.806, 1.957, 5.748], [9.514, 0.014, 4.514], [7.927, 2.545, 3.36]], "In": [[8.564, 1.37, 7.129], [2.537, 4.114, 3.37], [2.999, 1.352, 1.029], [6.14, 10.315, 8.729], [8.001, 1.883, 0.034], [0.709, 9.896, 7.025]], "O": [[5.223, 4.121, 8.705], [5.087, 5.854, 10.818], [7.007, 8.528, 2.345], [8.735, 4.21, 3.616], [0.452, 6.806, 2.742], [9.668, 5.197, 1.021], [10.332, 8.205, 7.742], [10.594, 5.817, 9.398], [10.771, 1.438, 4.17], [2.284, 7.459, 0.334], [5.902, 8.033, 8.911], [3.199, 1.895, 9.731], [3.772, 6.436, 8.828], [4.938, 0.373, 4.92], [9.088, 1.406, 9.254], [4.709, 8.345, 1.652], [8.072, 1.342, 4.798], [2.803, 10.388, 0.023], [8.517, 7.664, 0.403], [6.347, 1.367, 9.713], [9.984, 10.819, 6.276], [4.182, 10.856, 8.04], [2.095, 9.07, 8.336], [9.032, 1.982, 1.933], [6.123, 5.886, 7.245], [8.245, 9.522, 9.092], [4.531, 2.901, 0.657], [6.021, 6.83, 4.314], [8.039, 9.543, 4.816], [6.118, 2.779, 3.002], [7.45, 5.884, 9.728], [3.463, 7.567, 3.672], [2.05, 0.595, 6.124], [5.722, 9.935, 10.784], [8.877, 6.705, 3.666], [6.603, 0.193, 2.916], [1.817, 3.376, 5.189], [1.07, 8.523, 5.229], [6.528, 4.351, 5.188], [10.614, 9.624, 0.137], [1.642, 6.446, 7.187], [7.262, 3.054, 7.339], [4.109, 5.039, 6.03], [1.762, 9.145, 2.505], [7.145, 3.733, 0.483], [9.875, 9.774, 3.028], [6.684, 5.671, 2.107], [4.157, 5.119, 2.465], [3.265, 2.187, 2.974], [4.365, 10.857, 2.062], [0.403, 3.027, 10.182], [1.868, 3.786, 7.819], [6.901, 0.117, 6.948], [9.807, 5.677, 6.595], [0.57, 3.956, 2.484], [4.664, 2.483, 6.54], [7.957, 10.493, 0.809], [0.907, 0.982, 1.539], [2.103, 4.729, 10.811], [0.96, 0.443, 8.684], [10.447, 2.42, 7.06], [1.833, 5.849, 4.654], [4.191, 8.117, 6.41]], "W": [[8.869, 9.277, 10.719], [5.981, 9.866, 1.64], [5.816, 6.288, 9.09], [1.682, 7.534, 3.891], [10.777, 6.506, 7.741], [5.796, 3.86, 6.78]]}}, "structure_relaxed_by_dft": {"cubic_cell_side_angstrom": 10.84, "positions_angstrom": {"Ga": [[8.504, 8.405, 3.427], [7.837, 5.507, 0.547], [2.218, 4.75, 6.278], [5.03, 6.766, 2.729], [5.004, 2.583, 9.707], [10.055, 5.366, 2.89], [4.864, 1.346, 3.259], [10.733, 1.953, 8.764], [3.803, 0.714, 6.329], [7.389, 5.503, 3.976], [3.024, 8.903, 1.101], [3.046, 7.671, 7.743], [5.561, 4.055, 1.584], [4.896, 6.682, 5.736], [2.604, 10.711, 9.063], [6.691, 10.736, 5.053], [0.277, 4.71, 0.162], [3.335, 6.081, 10.696], [2.167, 3.44, 9.427], [0.39, 10.074, 1.806], [10.739, 2.22, 2.422], [0.76, 1.914, 5.705], [9.452, 0.018, 4.478], [7.88, 2.537, 3.348]], "In": [[8.493, 1.38, 7.092], [2.54, 4.112, 3.354], [2.975, 1.392, 0.984], [6.093, 10.22, 8.658], [7.941, 1.887, 0.014], [0.655, 9.79, 7.019]], "O": [[5.128, 4.108, 8.611], [5.171, 5.79, 10.784], [7.029, 8.44, 2.314], [8.737, 4.166, 3.663], [0.436, 6.827, 2.656], [9.577, 5.168, 1.071], [10.242, 8.11, 7.78], [10.715, 5.833, 9.541], [10.687, 1.451, 4.107], [2.335, 7.403, 0.427], [5.906, 7.967, 8.801], [3.172, 1.897, 9.576], [3.768, 6.399, 8.854], [4.881, 0.334, 4.848], [9.03, 1.422, 9.194], [4.707, 8.338, 1.74], [8.01, 1.347, 4.791], [2.764, 10.361, 0.019], [8.441, 7.575, 0.35], [6.299, 1.327, 9.65], [9.935, 10.788, 6.24], [4.146, 10.768, 7.975], [2.04, 9.006, 8.366], [8.96, 1.977, 1.897], [6.058, 5.843, 7.14], [8.233, 9.487, 8.993], [4.488, 2.901, 0.604], [6.035, 6.831, 4.326], [8.014, 9.478, 4.809], [6.08, 2.755, 2.926], [7.455, 5.802, 9.571], [3.459, 7.452, 3.761], [1.994, 0.528, 6.06], [5.7, 9.783, 10.695], [8.874, 6.661, 3.752], [6.635, 0.167, 2.911], [1.81, 3.32, 5.155], [1.002, 8.469, 5.194], [6.428, 4.287, 5.087], [10.592, 9.528, 0.115], [1.638, 6.473, 7.126], [7.164, 3.038, 7.276], [4.02, 5.037, 5.93], [1.802, 9.123, 2.535], [7.101, 3.737, 0.432], [9.84, 9.714, 2.995], [6.688, 5.646, 2.126], [4.131, 5.127, 2.404], [3.224, 2.189, 2.94], [4.409, 0.012, 1.96], [0.428, 3.004, 10.185], [1.683, 3.928, 7.811], [6.837, 0.115, 6.899], [9.746, 5.504, 6.785], [0.592, 3.968, 2.352], [4.555, 2.46, 6.464], [7.927, 10.404, 0.778], [0.91, 0.985, 1.504], [2.192, 4.65, 0.01], [0.917, 0.459, 8.619], [10.355, 2.449, 7.0], [1.682, 5.785, 4.582], [4.169, 8.146, 6.433]], "W": [[8.846, 9.189, 10.613], [6.025, 9.803, 1.614], [5.801, 6.221, 8.992], [1.656, 7.518, 3.849], [10.756, 6.417, 7.835], [5.699, 3.835, 6.692]]}}, "run_times": ["melt and quench on the learned potential PET-MAD-S 1.6 (with VASP's single points, to correct its pressure), 6 runs (99 to 103 atoms): 1,889 to 3,429 s each on 16 vCPUs (AMD EPYC, Intel Xeon).", "r²SCAN+rVV10 relaxation in VASP, 6 runs (99 to 103 atoms): 1,332 to 7,175 s each on 16 vCPUs (AMD EPYC, Intel Xeon).", "r²SCAN response to a field in VASP, 4 runs (99 atoms): 2,455 to 3,723 s each on 16 vCPUs (AMD EPYC, Intel Xeon).", "r²SCAN+rVV10 force constants in VASP, 4 runs (99 atoms): 1,333 to 1,779 s each on 16 vCPUs (AMD EPYC, Intel Xeon).", "r²SCAN+rVV10 elastic constants in VASP, 6 runs (99 to 103 atoms): 2,274 to 4,944 s each on 16 vCPUs (AMD EPYC, Intel Xeon).", "HSE06 levels in VASP, 4 runs (99 atoms): 285 to 385 s each on 16 vCPUs (AMD EPYC, Intel Xeon).", "r²SCAN optical spectrum in VASP, 4 runs (99 atoms): 1,607 to 3,071 s each on 16 vCPUs (AMD EPYC, Intel Xeon)."]}